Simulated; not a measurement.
{"formula": "LuCo3B2", "space_group": "P6/mmm", "property": "relaxed structure and ground state", "method": {"name": "r²SCAN+D4", "program": "dft", "in_general": "The crystal is relaxed with density functional theory in a plane-wave PAW code, using r²SCAN+D4, with spin. That is r²SCAN, a meta-GGA functional, with the D4 correction for dispersion forces. DFT starts from a learned potential's guess (PET-MAD or PET-OMat) where that lies near the starting structure, and from the starting structure too where the guess goes far. A few collinear magnetic orders are tried wherever a moment survives, and the relaxation keeps the starting symmetry unless such an order lowers it. All this is at 0 K, for perfectly ordered crystals, without zero-point energy, spin–orbit coupling or a Hubbard U. D4 adds an attraction between pairs of atoms, whose strength goes by their elements, their numbers of neighbours and their estimated charges, and a term for triples. For many elements the pairs' strength can change abruptly with the number of neighbours, which put steps of up to 40 meV per atom in the energies of their measured crystals as we scaled the cells. Such steps turned up with Be, Na, Mg, K, Ca, Cr, Mn, Fe, Co, Ni, Rb, Sr, Tc, Ru, Pd, In, Sn, Cs, Ba, Eu, Re, Os, Tl and Pb, though seldom with some of them. Smaller ones, of up to about 7 meV per atom, also turned up with some of the other elements, most often Mo and W.", "caveats": ["In our tests, without D4, r²SCAN made most magnetic metals' net moments too large, a few by over half. A weak moment can be several times too large, and even a large one may not be real.", "r²SCAN puts the magnetic metals Cr, Fe and Co too low in energy beside many of their compounds, so one that has been made can seem unstable, most of all where that element is among its competing phases. In our tests, the formation energies of CoSb, Co₂P, Zr₂Co, HfCo₂, FeGe, FeSi and Cr₃Si lay about 0.1 to 0.2 eV per atom above measured ones, but those of Pt's alloys with Cr or Fe (CrPt₃, FePt, FePt₃ and Fe₃Pt) lay about as far below."]}, "notes": ["r²SCAN puts the magnetic metals Cr, Fe and Co too low in energy beside many of their compounds, so one that has been made can seem unstable, most of all where that element is among its competing phases. In our tests, the formation energies of CoSb, Co₂P, Zr₂Co, HfCo₂, FeGe, FeSi and Cr₃Si lay about 0.1 to 0.2 eV per atom above measured ones, but those of Pt's alloys with Cr or Fe (CrPt₃, FePt, FePt₃ and Fe₃Pt) lay about as far below.", "In our tests, without D4, r²SCAN made most magnetic metals' net moments too large, a few by over half. A weak moment can be several times too large, and even a large one may not be real.", "The dispersion term of r²SCAN+D4 can change abruptly with an atom's number of neighbours. As we scaled measured crystals' cells, this put steps of up to 9 meV per atom in the energies of some with Co. We didn't check this crystal or its elements' references for such a step. One could make its cell and energy wrong."], "structure": {"cell": {"a": 4.954, "c": 2.922}, "sites": [["Lu", "1a", 0, 0, 0], ["Co", "3g", 0.5, 0, 0.5], ["B", "2c", "1/3", "2/3", 0]], "relaxed_in": "r²SCAN+D4", "starting_structure": "a measured one from the Crystallography Open Database", "before_relaxation": {"space_group": "P6/mmm", "cell": {"a": 4.959, "c": 3.035}, "sites": [["Lu", "1a", 0, 0, 0], ["Co", "3g", 0.5, 0, 0.5], ["B", "2c", "1/3", "2/3", 0]]}}, "values": {"volume_Å3_per_atom": 10.35, "density_g_per_cm3": 9.99, "formation_energy_eV_per_atom": -0.465, "band_gap_eV": 0.0, "magnetic_order": "ferrimagnetic", "net_spin_moment_μB_per_formula_unit": 0.27, "largest_atomic_spin_moment_μB": 0.56}, "measured": ["Measured at an unlisted temperature: a = 4.959 Å and c = 3.035 Å (Dopovidi Akademii Nauk Ukrains'koi RSR, Seriya A: Fiziko-Tekhnichni ta Matematichni Nauki, page 939, 1969; COD 1510620). The relaxed volume is 3.9% smaller."], "notes_on_the_results": {"notes": ["Relaxed LuCo₃B₂: space group P6/mmm, 6 atoms in the primitive cell, 10.35 Å³ per atom, 9.99 g/cm³", "Neighbours: Lu has 6 B at 2.86 Å, 12 Co at 2.88 Å and 2 Lu at 2.92 Å. Co has 4 B at 2.04 Å, 4 Co at 2.48 Å and 4 Lu at 2.88 Å. B has 6 Co at 2.04 Å and 3 Lu at 2.86 Å [BCo₆Lu₃ tricapped trigonal prism].", "Formation energy: −0.465 eV per atom, from hcp Lu (space group P6_3/mmc, ferromagnetic in r²SCAN+D4, unlike the real metal; the moments lower it by about 25 meV per atom), ferromagnetic fcc Co (space group Fm-3m; r²SCAN+D4 puts this form 26 meV per atom lower than hcp Co) and α-rhombohedral B (space group R-3m).", "Magnetism: ferrimagnetic, with a net moment of 0.27 μB per formula unit (μ₀M = 0.050 T). Spins are opposed in 2/3 of the Co–Co pairs at 2.48 Å and in none at 2.92 Å. The moments within atomic spheres, whose radii are about 0.4 of each atom's shortest bond and so grow with it, are Co 0.45 and −0.56 μB.", "This is the lowest state found from seven collinear starts. On the structure relaxed from parallel spins, rougher runs with fewer k-points give the states these energies in meV per Co, by the share of Co–Co pairs that are opposed: this order (2/3 at 2.48 Å), −9.6; 1/3 at 2.48 Å, −7.2; parallel, 0; no moments, +10.0. With the full k-points, and relaxed only where that promised a gain, this state lies 8.6 meV per Co below parallel spins. This order promised next to none, so its structure is the one to which the parallel start relaxed.", "Band gap (r²SCAN+D4): none, so it is a metal. The density of states at the Fermi level, averaged over about 0.1 eV, is 0.34 per eV per atom. Its spin polarisation is 4%, in favour of the minority spin."], "on_the_method": {"caveats": ["Its ground state is ferrimagnetic by opposed spins, unequal in size or number, on sites that are all alike in the starting structure."]}}, "run_times": {"this_calculation": ["r²SCAN+D4 single point, 10 runs: from 4 s (6 atoms, 200 k-points, spin-polarised) to 35 s (12 atoms, 288 k-points, spin-polarised, light settings) on 4 vCPUs, summing to 2.4 min.", "r²SCAN+D4 single point, 2 runs (spin-polarised): 9 s (6 atoms, 1,700 k-points) and 34 s (12 atoms, 850 k-points) on 16 vCPUs (AMD EPYC).", "r²SCAN+D4 relaxation (6 atoms, 768 k-points, spin-polarised, 7 steps): 15 s on 4 vCPUs (AMD EPYC).", "r²SCAN+D4 relaxation, 2 runs (spin-polarised, 4 steps): 7 s (6 atoms, 1,700 k-points) and 26 s (12 atoms, 850 k-points) on 16 vCPUs (AMD EPYC).", "r²SCAN+D4 single point with band energies (6 atoms, 1,700 k-points, bands at 616 k-points, spin-polarised): 16 s on 16 vCPUs (Intel Xeon).", "Together these used 35 vCPU-minutes."]}}